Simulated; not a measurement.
{"formula": "TbTe3", "space_group": "Cmcm", "property": "Bader charges", "method": {"name": "r²SCAN+rVV10, with Bader's analysis of the density", "program": "our DFT code", "known_error": "In our tests on ten compounds of lanthanides with 4f in the core, our DFT code's charge on the lanthanide was 0.03 to 0.08 e higher than VASP's, and no other element's differed by more."}, "notes": ["Sites are numbered by element in the order of the structure's list, and are given only where an element's atoms differ by 0.05 e or more.", "A Bader charge is not an oxidation state: in a salt it's usually smaller, and in an alloy it also counts how the atoms share the space.", "Our own script averages the atoms' charges, and gives any maximum of the density on a bond between two like atoms of a non-metal or metalloid to those atoms.", "Electrons between the atoms, as in an electride, count as an atom's unless the density has a maximum there.", "The values leave out spin–orbit coupling.", "The remaining notes are on the crystal's structure and ground state.", "Tb is calculated as trivalent, with its 4f electrons held in the core, so their moment and levels are left out. Its PAW file is pslibrary's, regenerated with an added f projector that was set by agreement with VASP.", "The ground state's values with spin–orbit coupling are our DFT code's without it, plus the changes that VASP finds in r²SCAN, since our DFT code can't add it with our PAW files that hold 4f electrons in the core."], "values": {"mean_charges_e": {"Tb": 1.72, "Te": -0.57}, "charges_of_unlike_sites_e": {"Te1": -1.14, "Te2": -0.3, "Te3": -0.29}, "mean_basin_volumes_Å3": {"Tb": 17.8, "Te": 34.0}}, "structure": {"cell": {"a": 4.275, "b": 25.722, "c": 4.359}, "sites": [["Tb", "4c", 0, 0.17, 0.25], ["Te", "4c", 0, 0.2942, 0.25], ["Te", "4c", 0, 0.5727, 0.25], ["Te", "4c", 0, 0.9271, 0.25]], "relaxed_in": "r²SCAN+rVV10", "starting_structure": "a calculated one from the Materials Project"}, "ground_state": {"method": "r²SCAN+rVV10", "program": "our DFT code", "energy_above_hull_meV_per_atom": 0, "magnetic_order_without_4f_moments": "none"}, "run_times": {"this_property": ["Our DFT code, r²SCAN+rVV10 single point with Bader charges (8 atoms, 480 k-points): 10 s on 16 vCPUs (AMD EPYC)."]}}